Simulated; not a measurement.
{"formula": "Zr6OS", "space_group": "R-3", "property": "relaxed structure and formation energy", "method": {"name": "r²SCAN", "program": "dft", "known_error": "On compounds other than oxides and halides in our tests, it missed measured formation enthalpies by 0.06 eV per atom and volumes by 1.6% on average. Its competing phases and elements may have used any of our builds. Put on one zero, their energies agreed within 0.13 meV per atom in nine of ten, but about one magnetic run in fifty ended in another state."}, "notes": ["A learned potential took the relaxation's first steps, and DFT finished it. No distortion of lower symmetry was looked for, except any that an order of spins or orbitals brings, so the crystal may be unstable against one.", "The hull is built from a list of measured and predicted phases of these elements, in the same method. Most of those were relaxed by a learned potential and then loosely by DFT, which in a few left the potential's cell as it was.", "In our tests the cohesive energies of 22 transition metals missed by 0.4 eV per atom on average, and a compound carries its elements' errors in proportion.", "The states at the Fermi level are averaged over about 0.1 eV.", "The formation energy is relative to ω-Zr (lower in r²SCAN than its usual form), O₂ molecules and orthorhombic S₈.", "Our list of phases has no other structure of this formula, so none was compared."], "values": {"formation_energy_eV_per_atom": -1.175, "energy_above_hull_meV_per_atom": 56, "cohesive_energy_eV_per_atom": 6.17, "band_gap_eV": 0.0, "states_at_fermi_level_per_eV_per_atom": 0.45, "unenhanced_sommerfeld_coefficient_mJ_per_K2_per_mol_of_atoms": 1.07, "density_g_per_cm3": 6.22, "volume_Å3_per_atom": 19.88, "magnetic_order": "none", "dimensions_of_bonding": 3, "is_polar": false, "nearest_neighbours_Å": {"Zr–O": 2.27, "Zr–S": 2.48}, "neighbours": {"Zr": "1 O at 2.27 Å, 1 S at 2.48 Å (O–Zr–S 131°) and 12 Zr at 3.15 to 3.55 Å", "O": "6 Zr at 2.27 Å [OZr₆ octahedron]", "S": "6 Zr at 2.48 Å [SZr₆ octahedron]"}, "lowest_mixture_of_other_formulas": [{"formula": "Zr2S", "space_group": "Pnnm", "share_of_atoms": 0.375, "formation_energy_eV_per_atom": -1.25, "structure_is_from": "the Materials Project"}, {"formula": "Zr3O", "space_group": "R-3c", "share_of_atoms": 0.333, "formation_energy_eV_per_atom": -1.52, "structure_is_from": "the Materials Project"}, {"formula": "Zr6O", "space_group": "P-31c", "share_of_atoms": 0.292, "formation_energy_eV_per_atom": -0.875, "structure_is_by_analogy": true}], "energy_above_that_mixture_meV_per_atom": 56}, "structure": {"cell": {"a": 5.797, "c": 16.394}, "sites": [["Zr", "18f", 0.0045, 0.3462, 0.5897], ["O", "3a", 0, 0, 0], ["S", "3b", 0, 0, 0.5]], "relaxed_in": "r²SCAN", "before_relaxation": {"source": "a calculated one from the Alexandria database", "space_group": "R-3", "cell": {"a": 5.811, "c": 16.461}, "sites": [["Zr", "18f", 0.0023, 0.3464, 0.5894], ["O", "3a", 0, 0, 0], ["S", "3b", 0, 0, 0.5]]}}, "notes_on_the_results": {"notes": ["The relaxed crystal is itself among the listed phases, one from Alexandria.", "No lower state came from starting with parallel spins."]}, "run_times": {"relaxation_and_ground_state": ["The learned potential PET-MAD, first guess at the structure, which DFT may not use (8 atoms): 12 s on 4 vCPUs (AMD EPYC).", "r²SCAN single point, 5 runs (8 atoms): from 7 s (6×6×6 k-mesh, light settings) to 16 s (675 k-points) on 4 vCPUs (AMD EPYC), summing to 58 s.", "r²SCAN relaxation (8 atoms, 320 k-points, 5 steps): 8 s on 16 vCPUs (AMD EPYC).", "r²SCAN single point with band energies (8 atoms, 320 k-points, bands at 266 k-points): 12 s on 16 vCPUs (AMD EPYC).", "Together these used 10 vCPU-minutes."]}}